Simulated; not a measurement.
{"formula": "Pt3CrO8", "space_group": "P6_3mc", "property": "phonon spectrum", "method": {"name": "harmonic phonons by finite displacements in r²SCAN", "program": "The DFT code for the forces and phonopy 4.13 for the interpolation, with our own scripts for the force constants and sums", "known_error": "In our tests on crystals that r²SCAN makes magnetic metals, the highest optical frequency at Γ, without any longitudinal shift, was typically 4% from the measured one and at worst 19% (12 crystals), but it gave a stable ferromagnet (hcp Co) a large imaginary mode in two programs."}, "notes": ["The force constants are from frozen waves at 4 distinct wavevectors, on a superlattice that is at least 12 Å across.", "The electrons are smeared by 0.15 eV, which weakens any anomaly that comes from the Fermi surface.", "The sums over the modes are given whether or not the crystal survives to each temperature, and leave out anharmonicity, thermal expansion, the electrons' part and the spins' part.", "The k-points can move a metal's low modes far: in our tests a denser mesh raised one by half in one metal, and made a large imaginary one real in another.", "An instability that the Fermi surface causes between the calculated wavevectors could be missed, as could a weak one to a uniform strain.", "The Debye temperature is that of a Debye spectrum with the same mean frequency, and can lie far from the usual one, which rests on the sound waves.", "The dispersion's lines are in the reciprocal axes of the conventional cell, and run from Γ up to the wave that doubles the primitive cell. A point with * is interpolated, which is least sure for the lowest branches, and can make a real mode imaginary.", "The values leave out spin–orbit coupling.", "The remaining notes are on the crystal's structure and ground state.", "Without a U, r²SCAN can turn an insulating oxide or halide with moments into a metal.", "r²SCAN can give a metal moments that are too large, or that the real one lacks, and can choose the wrong order."], "caution": "Some of these results are doubtful; see the notes after them.", "values": {"has_imaginary_modes": false, "highest_frequency_cm-1": 641, "optical_frequencies_at_gamma_cm-1": [78, 78, 110, 135, 146, 155, 155, 160, 160, 198, 198, 227, 227, 245, 245, 250, 250, 256, 264, 286, 286, 286, 300, 300, 338, 354, 363, 432, 432, 455, 455, 459, 474, 491, 511, 511, 529, 529, 530, 531, 539, 539, 545, 545, 557, 563, 563, 567, 567, 572, 573, 573, 578, 578, 581, 581, 590, 590, 591, 596, 596, 596, 611, 611, 615, 618, 618, 623, 630], "frequencies_at_zone_boundary_cm-1": {"A": [50, 50, 50, 50, 75, 75, 141, 141, 159, 159, 159, 159, 217, 217, 217, 217, 241, 241, 241, 241, 258, 258, 295, 295, 295, 295, 314, 314, 356, 356, 445, 445, 445, 445, 467, 467, 504, 504, 529, 529, 530, 530, 532, 532, 532, 532, 552, 552, 552, 552, 570, 570, 570, 570, 580, 580, 580, 580, 585, 585, 598, 598, 598, 598, 609, 609, 612, 612, 612, 612, 624, 624], "L": [78, 78, 91, 91, 118, 118, 136, 136, 155, 155, 157, 157, 193, 193, 195, 195, 244, 244, 257, 257, 257, 257, 285, 285, 286, 286, 312, 312, 345, 345, 431, 431, 453, 453, 482, 482, 508, 508, 512, 512, 524, 524, 528, 528, 537, 537, 547, 547, 562, 562, 565, 565, 572, 572, 576, 576, 586, 586, 590, 590, 591, 591, 608, 608, 612, 612, 621, 621, 625, 625, 638, 638], "M": [78, 89, 92, 99, 107, 118, 124, 140, 150, 156, 157, 165, 192, 194, 194, 198, 236, 247, 254, 258, 261, 262, 263, 285, 288, 299, 315, 327, 339, 339, 428, 432, 445, 459, 476, 486, 502, 504, 517, 517, 524, 526, 529, 531, 532, 538, 542, 554, 560, 560, 563, 568, 570, 572, 578, 579, 581, 584, 590, 591, 596, 601, 602, 609, 610, 613, 618, 618, 623, 630, 638, 639]}, "dispersion_cm-1": {"(ζ, 0, 0)": {"ζ = 0": [0, 0, 0, 78, 78, 110, 135, 146, 155, 155, 160, 160, 198, 198, 227, 227, 245, 245, 250, 250, 256, 264, 286, 286, 286, 300, 300, 338, 354, 363, 432, 432, 455, 455, 459, 474, 491, 511, 511, 529, 529, 530, 531, 539, 539, 545, 545, 557, 563, 563, 567, 567, 572, 573, 573, 578, 578, 581, 581, 590, 590, 591, 596, 596, 596, 611, 611, 615, 618, 618, 623, 630], "ζ = 1/4*": [41, 47, 89, 89, 94, 113, 136, 139, 140, 146, 153, 160, 200, 205, 217, 227, 236, 244, 254, 256, 258, 264, 272, 279, 280, 297, 314, 333, 343, 353, 427, 439, 447, 455, 475, 481, 498, 501, 506, 521, 523, 528, 530, 538, 541, 545, 546, 555, 555, 561, 562, 567, 569, 570, 579, 580, 586, 587, 590, 592, 597, 598, 601, 606, 608, 609, 610, 614, 621, 622, 626, 628], "ζ = 1/2": [78, 89, 92, 99, 107, 118, 124, 140, 150, 156, 157, 165, 192, 194, 194, 198, 236, 247, 254, 258, 261, 262, 263, 285, 288, 299, 315, 327, 339, 339, 428, 432, 445, 459, 476, 486, 502, 504, 517, 517, 524, 526, 529, 531, 532, 538, 542, 554, 560, 560, 563, 568, 570, 572, 578, 579, 581, 584, 590, 591, 596, 601, 602, 609, 610, 613, 618, 618, 623, 630, 638, 639]}, "(ζ, ζ, 0)": {"ζ = 0": [0, 0, 0, 78, 78, 110, 135, 146, 155, 155, 160, 160, 198, 198, 227, 227, 245, 245, 250, 250, 256, 264, 286, 286, 286, 300, 300, 338, 354, 363, 432, 432, 455, 455, 459, 474, 491, 511, 511, 529, 529, 530, 531, 539, 539, 545, 545, 557, 563, 563, 567, 567, 572, 573, 573, 578, 578, 581, 581, 590, 590, 591, 596, 596, 596, 611, 611, 615, 618, 618, 623, 630], "ζ = 1/3*": [87, 87, 98, 103, 114, 127, 127, 145, 148, 148, 154, 154, 172, 172, 223, 230, 230, 233, 250, 258, 258, 259, 276, 276, 299, 299, 311, 327, 327, 338, 422, 446, 449, 449, 482, 482, 500, 500, 513, 516, 529, 529, 539, 539, 546, 546, 546, 550, 550, 550, 562, 562, 567, 574, 580, 580, 581, 581, 591, 591, 599, 599, 606, 606, 609, 609, 617, 622, 622, 628, 641, 641], "ζ = 1/2": [78, 89, 92, 99, 107, 118, 124, 140, 150, 156, 157, 165, 192, 194, 194, 198, 236, 247, 254, 258, 261, 262, 263, 285, 288, 299, 315, 327, 339, 339, 428, 432, 445, 459, 476, 486, 502, 504, 517, 517, 524, 526, 529, 531, 532, 538, 542, 554, 560, 560, 563, 568, 570, 572, 578, 579, 581, 584, 590, 591, 596, 601, 602, 609, 610, 613, 618, 618, 623, 630, 638, 639]}, "(0, 0, ζ)": {"ζ = 0": [0, 0, 0, 78, 78, 110, 135, 146, 155, 155, 160, 160, 198, 198, 227, 227, 245, 245, 250, 250, 256, 264, 286, 286, 286, 300, 300, 338, 354, 363, 432, 432, 455, 455, 459, 474, 491, 511, 511, 529, 529, 530, 531, 539, 539, 545, 545, 557, 563, 563, 567, 567, 572, 573, 573, 578, 578, 581, 581, 590, 590, 591, 596, 596, 596, 611, 611, 615, 618, 618, 623, 630], "ζ = 1/4*": [26, 26, 40, 69, 69, 101, 137, 145, 156, 156, 161, 161, 204, 204, 226, 226, 241, 241, 247, 247, 256, 261, 289, 289, 295, 299, 299, 331, 354, 360, 436, 436, 452, 452, 462, 472, 496, 510, 516, 529, 529, 529, 530, 536, 536, 547, 548, 548, 558, 558, 568, 568, 572, 572, 578, 579, 579, 581, 581, 589, 594, 594, 597, 597, 600, 611, 611, 614, 616, 616, 623, 628], "ζ = 1/2": [50, 50, 50, 50, 75, 75, 141, 141, 159, 159, 159, 159, 217, 217, 217, 217, 241, 241, 241, 241, 258, 258, 295, 295, 295, 295, 314, 314, 356, 356, 445, 445, 445, 445, 467, 467, 504, 504, 529, 529, 530, 530, 532, 532, 532, 532, 552, 552, 552, 552, 570, 570, 570, 570, 580, 580, 580, 580, 585, 585, 598, 598, 598, 598, 609, 609, 612, 612, 612, 612, 624, 624]}}, "density_of_states": {"bin_width_cm-1": 40, "percent_of_modes": [0, 3, 5, 8, 3, 5, 8, 6, 4, 0, 3, 4, 7, 13, 18, 14, 0]}, "mean_frequency_cm-1": 410, "mean_frequency_by_element_cm-1": {"Pt": 204, "Cr": 295, "O": 502}, "debye_temperature_of_the_mean_frequency_K": 786, "widest_gap_cm-1": 59, "branch_groups": [{"branches": 30, "range_cm-1": [0, 363], "kinetic_energy_percent": {"Pt": 54, "O": 29, "Cr": 17}}, {"branches": 42, "range_cm-1": [422, 641], "kinetic_energy_percent": {"O": 94}}], "zero_point_energy_meV_per_atom": 76.2, "vibrational_free_energy_meV_per_atom": {"50 K": 76, "100 K": 75, "200 K": 68, "298 K": 55, "600 K": -19, "1000 K": -172}, "vibrational_entropy_J_per_K_mol_atoms": {"50 K": 1.0, "100 K": 3.5, "200 K": 9.8, "298 K": 16.0, "600 K": 30.4, "1000 K": 42.4}, "isochoric_heat_capacity_J_per_K_mol_atoms": {"50 K": 2.1, "100 K": 5.8, "200 K": 13.0, "298 K": 17.7, "600 K": 22.7, "1000 K": 24.1}, "isochoric_specific_heat_at_298_K_J_per_g_K": 0.278, "mean_on_site_force_constant_N_per_m": {"Pt": 684, "Cr": 295, "O": 254}, "rms_displacement_along_one_axis_at_298_K_Å": {"Pt": 0.053, "Cr": 0.059, "O": 0.071}, "rms_displacement_along_one_axis_at_0_K_Å": {"Pt": 0.025, "Cr": 0.036, "O": 0.05}, "rms_displacement_by_axis_at_298_K_Å": {"Pt": {"c": 0.061, "perpendicular to c": 0.048}, "Cr": {"c": 0.061, "perpendicular to c": 0.059}, "O": {"c": 0.076, "perpendicular to c": 0.068}}}, "structure": {"cell": {"a": 6.091, "c": 8.601}, "sites": [["Pt", "6c", 0.1678, 0.8322, 0], ["Cr", "2b", "1/3", "2/3", 0.2881], ["O", "2a", 0, 0, 0.1124], ["O", "2b", "1/3", "2/3", 0.8863], ["O", "6c", 0.1683, 0.8317, 0.3861], ["O", "6c", 0.4754, 0.5246, 0.1339]], "relaxed_in": "r²SCAN", "starting_structure": "a calculated one from the Alexandria database"}, "ground_state": {"method": "r²SCAN", "program": "dft", "energy_above_hull_meV_per_atom": 106, "magnetic_order": "ferromagnetic", "kind_of_order_is_decided_in_this_method": false}, "notes_on_the_results": {"notes": ["The zone's boundary is listed only where a wave doubles the cell. The softest mode there has 79% of its kinetic energy on Pt and 16% on O, and moves the atoms mostly perpendicular to c.", "It's calculated as a metal, without LO–TO splitting, so if the real crystal has a gap, the top of each band of modes may be too low.", "The forces are those of its calculated ferromagnetic order at 0 K.", "The remaining notes are on the crystal's structure and ground state.", "The magnetic order is undecided, since the lowest states are too close to rank with confidence.", "The Cr ions lie on a symmetry axis and, by a rough count from the net moment, may have their d level partly filled, and no run started from a Jahn–Teller distortion that alternates from ion to ion. So r²SCAN could have missed a gap that needs such a distortion, or an order of the orbitals or charges."]}, "run_times": {"this_property": ["r²SCAN single point, 71 runs (spin-polarised): from 68 s (24 atoms, 384 k-points) to 13 min (48 atoms, 192 k-points) on 16 vCPUs, summing to 7.7 h.", "phonopy, phonon spectrum and thermal properties from given force constants (24 atoms): 3 s on 4 vCPUs (AMD EPYC).", "phonopy, phonon density of states from given force constants (24 atoms): 2 s on 4 vCPUs (AMD EPYC).", "phonopy, phonon dispersion from given force constants (24 atoms): 1 s on 4 vCPUs (AMD EPYC).", "Together these used 124 vCPU-hours."]}}